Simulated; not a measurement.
{"formula": "Th5Bi3", "space_group": "P6_3/mcm", "property": "surface energy and work function", "of": {"face": "(0 0 0 1)", "terminations": ["2 Th, with Th3Bi3 at 1.62 Å beneath it as cut", "Th3Bi3, with 2 Th at 1.62 Å beneath it as cut"]}, "method": {"name": "r²SCAN+rVV10 on a slab", "program": "dft", "known_error": "In our r²SCAN tests on four faces of Fe and Ni, work functions were 0.25 to 1.0 eV too low, and Fe's mean surface energy matched measurement; other magnets' are untested."}, "notes": ["The slab was started in the crystal's magnetic order, and no other was tried at the face.", "The surface stress is rough: in our test on one face of a metal, it went from 0.8 to 1.9 N/m with the mesh and the thickness.", "The cut breaks 17.8 Th–Th (3.23 to 4.05 Å) and 15.3 Th–Bi (3.37 to 3.47 Å) bonds per nm², for the two new faces together.", "The slab's two sides differ, so its energy and stress are their means, and any pair of numbers is in the order of the terminations.", "The slab is bare and stoichiometric. A learned potential (PET-OMat) chose its cut and starting positions, from which r²SCAN+rVV10 relaxed it, with its middle held. A reconstruction may have been missed, and no other thickness was tried.", "The values leave out spin–orbit coupling."], "caution": "The crystal's structure or ground state is in some doubt; see the notes after the results.", "values": {"mean_surface_energy_J_per_m2": 1.1, "work_function_eV": [3.15, 3.51], "mean_tensile_surface_stress_averaged_over_directions_N_per_m": 1.2, "outer_atoms_move_out_from_slab_middle_A": [{"Th": -0.07}, {"Th": -0.34, "Bi": 0.1}]}, "structure": {"cell": {"a": 9.525, "c": 6.468}, "sites": [["Th", "4d", "1/3", "2/3", 0], ["Th", "6g", 0.2555, 0, 0.25], ["Bi", "6g", 0.6138, 0, 0.25]], "relaxed_in": "r²SCAN+rVV10", "starting_structure": "a calculated one from the Materials Project", "slab": {"atoms": 32, "thickness_A": 12.9, "surface_cell": {"a": 9.53, "b": 9.53, "gamma": 120.0}}}, "ground_state": {"method": "r²SCAN+rVV10", "program": "dft", "energy_above_hull_meV_per_atom": 78, "magnetic_order": "ferromagnetic", "kind_of_order_is_decided_in_this_method": false}, "notes_on_the_results": {"notes": ["Another cut of this face gives 1.1 J/m².", "The remaining notes are on the crystal's structure and ground state.", "The magnetic order is undecided, since the lowest states are too close to rank with confidence. DFT often gives a metal weak moments that the real one lacks, so this one's may not be real.", "Spin–orbit coupling takes the ground state's largest spin moment from 0.12 to 0.07 μB."]}, "run_times": {"this_property": ["The learned potential PET-OMat, first guess at the structure, which DFT may not use (16 atoms): 9 s on 4 vCPUs (Intel Xeon).", "The learned potential PET-OMat, screening and relaxations of candidate slabs, 4 runs (at most 96 atoms): from 38 s (1 face) to 4.8 min (11 faces) on 16 vCPUs, summing to 8.7 min.", "r²SCAN+rVV10 relaxation in a fixed cell, 5 runs (spin-polarised, cell with vacuum): from 2.3 min (32 atoms, 16 k-points, 6 steps) to 37 min (48 atoms, 16 k-points, 10 steps) on 16 vCPUs, summing to 69 min.", "r²SCAN+rVV10 single point, 11 runs (spin-polarised): from 43 s (16 atoms, 396 k-points) to 29 min (48 atoms, 30 k-points, cell with vacuum) on 16 vCPUs, summing to 84 min.", "Together these used 43 vCPU-hours.", "These runs were for 5 cuts of its faces together."]}}